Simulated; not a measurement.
{"formula": "Li10B14O25Cl2", "space_group": "F23", "property": "refractive index and optical absorption", "method": {"name": "r²SCAN by independent particles, moved to HSE06's gap, without excitons, local fields, phonons or spin–orbit coupling", "program": "dft", "known_error": "In our tests on 54 crystals with direct gaps over 1.2 eV, it missed the refractive index measured below the gap by 3% on average, while Abbe numbers were about a quarter too high, and absorption near the edge was often only half the measured."}, "notes": ["The onsets share the error of HSE06's gap. In our tests on 19 crystals other than halides to which it gave over 6 eV, HSE06 missed the measured gap, mostly an edge of absorption, by 0.65 eV on average, and was usually too narrow.", "The remaining notes are on the crystal's structure and ground state.", "The gap in r²SCAN is typically 20 to 30% too narrow, by our tests."], "values": {"refractive_index_at_long_wavelengths": 1.62, "electronic_permittivity": 2.63, "refractive_index_at_589_nm": 1.63, "abbe_number": 91, "onset_of_direct_absorption_at_1_per_μm_eV": 8.37, "onset_above_band_gap_eV": 0.07, "onset_of_direct_absorption_at_10_per_μm_eV": 9.23, "direct_absorption_at_589_nm_per_μm": 0, "efficiency_of_an_ideal_solar_cell_0.5_μm_thick_by_direct_absorption_percent": 0.0}, "structure": {"cell": {"a": 12.093}, "sites": [["Li", "16e", 0.1153, 0.1153, 0.1153], ["Li", "24f", 0.2929, 0, 0], ["B", "16e", 0.3309, 0.3309, 0.3309], ["B", "16e", 0.8507, 0.8507, 0.8507], ["B", "24g", 0.5007, 0.25, 0.25], ["O", "4c", 0.25, 0.25, 0.25], ["O", "48h", 0.0677, 0.1507, 0.7719], ["O", "48h", 0.0702, 0.2316, 0.3477], ["Cl", "4a", 0, 0, 0], ["Cl", "4b", 0.5, 0.5, 0.5]], "relaxed_in": "r²SCAN", "starting_structure": "a calculated one from the Materials Project"}, "ground_state": {"method": "r²SCAN", "program": "dft", "energy_above_hull_meV_per_atom": 0, "magnetic_order": "none"}, "notes_on_the_results": {"notes": ["Every transition is moved up by 1.24 eV, which makes the least direct gap 8.31 eV, as in HSE06. That is also its band gap.", "The transition across r²SCAN's least direct gap, at Γ, is weak: its Kane energy 2|p|²/m is 0.47 eV, as a mean over polarisations. That is summed over the 5 transitions within about 0.03 eV of the lowest. The first transition at that point whose mean Kane energy is 1 eV or more lies 1.13 eV higher.", "Up to 15 eV, the mean ε₂, smoothed, has peaks of 3.2 at 11.5 eV and 3.7 at 12.8 eV."]}, "run_times": {"this_property": ["HSE06 single point with band energies (51 atoms, 16 k-points, bands at 2 k-points): 61 s on 16 vCPUs (AMD EPYC).", "r²SCAN single point with independent-particle optics (51 atoms, 4×4×4 k-mesh, 127 empty bands): 11 min on 4 vCPUs (AMD EPYC).", "r²SCAN single point with independent-particle optics (51 atoms, 4×4×4 k-mesh, 1 k-point for the optics, 90 empty bands): 15 s on 16 vCPUs (AMD EPYC).", "Together these used 64 vCPU-minutes."]}}